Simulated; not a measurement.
{"formula": "C14H15NO3S", "space_group": "P2_1", "property": "orbital make-up of the electronic states", "method": {"name": "r²SCAN+rVV10, with Löwdin's projections of the states", "program": "our DFT code", "known_error": "In our tests on 61 crystals, our DFT code and VASP agreed within 0.05 eV on a centre and 1 point on a share nine times in ten, but another choice of orbitals often changes a share by 10 to 60% of itself, and typically moves a centre by 0.1 eV, or by 0.3 for an early metal's d and 0.7 for a metal's p."}, "notes": ["Our DFT code projects the states on free atoms' orbitals, made orthogonal by Löwdin's method, and our own script averages over energy, so counts and shares are approximate.", "A shell's centre is the mean energy of the middle 80% of its filled states, over all its element's atoms, and its marks are the means around their 10% and 90% points. Its count includes its share of the bonds, so a formally empty shell has one too.", "Energies are from the valence-band top, and states are counted down to −12 eV. A shell may have gaps between its marks, so its centre is a mean and needn't be a level. Weight in a distant band can pull a mark far out, and the centre too.", "The shares of the highest filled and the lowest empty state are means over any states that are degenerate with them. Those within 0.3 eV can differ, since a flatter band nearby can outweigh that state.", "The rest of the states lies in shells that aren't named, such as most elements' outer s, or in no orbital, as between the atoms.", "The remaining notes are on the crystal's structure and ground state.", "In a crystal of molecules, the gap in r²SCAN+rVV10 was typically 35 to 45% narrower than by G₀W₀ in our tests."], "caution": "Some of these results are doubtful; see the notes after them.", "values": {"filled_shells": {"C 2p": {"electrons_per_atom": 2.9, "centre_eV": -5.09, "lower_mark_eV": -9.6, "upper_mark_eV": -1.4}, "H 1s": {"electrons_per_atom": 0.7, "centre_eV": -5.91, "lower_mark_eV": -10.1, "upper_mark_eV": -3.2}, "O 2p": {"electrons_per_atom": 4.6, "centre_eV": -4.34, "lower_mark_eV": -7.9, "upper_mark_eV": -2.4}, "N 2p": {"electrons_per_atom": 3.9, "centre_eV": -5.67, "lower_mark_eV": -10.3, "upper_mark_eV": -1.5}, "S 3p": {"electrons_per_atom": 1.5, "centre_eV": -7.95, "lower_mark_eV": -10.5, "upper_mark_eV": -4.7}}, "shares_within_0.3_eV_of_the_valence_band_top_percent": {"C 2p": 63, "O 2p": 21, "N 2p": 10, "H 1s": 3, "S 3p": 1, "the rest": 2}, "shares_within_0.3_eV_of_the_conduction_band_bottom_percent": {"C 2p": 80, "S 3p": 4, "H 1s": 3, "O 2p": 3, "N 2p": 3, "the rest": 7}, "shares_of_the_highest_filled_state_percent": {"C 2p": 64, "O 2p": 19, "N 2p": 11, "H 1s": 2, "S 3p": 1, "the rest": 3}, "shares_of_the_lowest_empty_state_percent": {"C 2p": 83, "S 3p": 3, "H 1s": 3, "O 2p": 2, "N 2p": 2, "the rest": 9}}, "structure": {"cell": {"a": 8.404, "b": 5.213, "c": 15.14, "beta": 100.31}, "sites": [["C", "2a", 0.0189, 0, 0.1923], ["C", "2a", 0.0277, 0.0811, 0.9229], ["C", "2a", 0.1274, 0.6417, 0.1201], ["C", "2a", 0.1499, 0.8536, 0.1772], ["C", "2a", 0.1356, 0.4378, 0.8521], ["C", "2a", 0.1606, 0.5873, 0.5014], ["C", "2a", 0.161, 0.2283, 0.9105], ["C", "2a", 0.2148, 0.573, 0.4205], ["C", "2a", 0.2073, 0.7916, 0.5599], ["C", "2a", 0.1883, 0.0028, 0.6964], ["C", "2a", 0.3191, 0.7603, 0.3978], ["C", "2a", 0.3089, 0.9818, 0.5365], ["C", "2a", 0.3271, 0.1553, 0.9573], ["C", "2a", 0.3659, 0.9634, 0.4561], ["H", "2a", 0.0389, 0.1612, 0.2379], ["H", "2a", 0.0809, 0.4417, 0.5202], ["H", "2a", 0.0459, 0.9181, 0.968], ["H", "2a", 0.2302, 0.5285, 0.109], ["H", "2a", 0.1794, 0.4124, 0.3758], ["H", "2a", 0.1235, -0.0257, 0.7517], ["H", "2a", 0.2384, 0.5509, 0.8406], ["H", "2a", 0.1495, 0.1844, 0.6632], ["H", "2a", 0.3184, 1.0096, 0.7224], ["H", "2a", 0.3234, 0.0516, 0.0195], ["H", "2a", 0.385, 0.0309, 0.9141], ["H", "2a", 0.3469, 0.1417, 0.5806], ["H", "2a", 0.4051, 0.3227, 0.9716], ["H", "2a", 0.3899, 0.5457, 0.2974], ["H", "2a", 0.4494, 0.106, 0.4394], ["O", "2a", 0.1472, 0.7907, 0.6375], ["O", "2a", 0.3462, 0.184, 0.2677], ["O", "2a", 0.4576, 0.8578, 0.1746], ["N", "2a", 0.3888, 0.731, 0.3192], ["S", "2a", 0.347, 0.9266, 0.233]], "relaxed_in": "r²SCAN+rVV10", "starting_structure": "a measured one from the Crystallography Open Database"}, "ground_state": {"method": "r²SCAN+rVV10", "program": "our DFT code", "energy_above_hull_meV_per_atom": 211, "magnetic_order": "none"}, "notes_on_the_results": {"notes": ["What a shell has below the lowest energy that is counted, as in the 2s bands of N, O and F, is left out, so its count can be short. That limit may run through a band here, so the marks and centres of H 1s, N 2p and S 3p may depend on it.", "The remaining notes are on the crystal's structure and ground state.", "The crystal's relaxation moved far from the starting structure.", "Its volume ends 8% smaller and its cell's a ends 8% shorter than in the measured structure from which it began. The calculation leaves out thermal and zero-point expansion."]}, "run_times": {"this_property": ["Our DFT code, r²SCAN+rVV10 single point with density of states (68 atoms, 45 k-points, 308-point k-mesh for the density of states): 2.7 min on 16 vCPUs (AMD EPYC)."]}}